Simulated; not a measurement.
{"formula": "YHf2In4", "space_group": "I4/mmm", "property": "plasma frequency and Fermi velocity", "method": {"name": "r²SCAN", "program": "The DFT code and BoltzTraP2 26.3.1", "known_error": "In our tests on 28 metals, its plasma frequencies missed the measured ones by 13% in the median and were mostly too high, most of all in the magnets Fe and FeSn, at 1.7 and 2.6 times the measured."}, "notes": ["BoltzTraP2 interpolated the bands from 126 irreducible k-points. The sums over the Fermi surface are at 300 K, without spin–orbit coupling. The plasma frequency is Drude's, unscreened. All electrons are taken to have one mean free path λ, which isn't calculated. Correlations that make electrons heavier are left out."], "values": {"plasma_frequency_eV": 3.68, "rms_fermi_velocity_1e5_m_per_s": 5.49, "resistivity_times_mean_free_path_1e-16_ohm_m2": 20.7, "lowest_plasma_frequency_eV": 3.26, "highest_plasma_frequency_eV": 4.4, "resistivity_times_mean_free_path_along_best_axis_1e-16_ohm_m2": 15.2, "resistivity_times_mean_free_path_along_worst_axis_1e-16_ohm_m2": 25.2}, "structure": {"cell": {"a": 7.426, "c": 5.962}, "sites": [["Y", "2a", 0, 0, 0], ["Hf", "4d", 0, 0.5, 0.25], ["In", "8h", 0.2977, 0.2977, 0]], "relaxed_in": "r²SCAN", "starting_structure": "a calculated one, made by putting other elements into a structure from the Materials Project or the Crystallography Open Database and relaxing it with the learned potential PET-OMat"}, "ground_state": {"method": "r²SCAN", "program": "dft", "energy_above_hull_meV_per_atom": 20, "magnetic_order": "none"}, "notes_on_the_results": {"notes": ["The plasma frequency is 3.26 eV in the ab plane and 4.40 along c, with a root mean square of 3.68. On their own k-mesh, these sums have 0.40 states per eV and atom at the Fermi level.", "The resistivity times λ is 25.2 × 10⁻¹⁶ Ω m² in the ab plane and 15.2 along c, with a harmonic mean of 20.7."]}, "run_times": {"this_property": ["r²SCAN single point with band energies, 2 runs (7 atoms, 256 k-points): 16 s (bands at 59 k-points) and 23 s (bands at 126 k-points) on 4 vCPUs (AMD EPYC).", "r²SCAN single point with band energies (7 atoms, 256 k-points, bands at 320 k-points): 18 s on 16 vCPUs (AMD EPYC).", "BoltzTraP2, band interpolation and Boltzmann transport, 2 runs (7 atoms, 5 bands): 6 s (59 irreducible k-points) and 7 s (126 irreducible k-points) on 4 vCPUs (AMD EPYC).", "Together these used 8.3 vCPU-minutes."]}}